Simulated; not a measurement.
{"material": "amorphous Zn₇₀Zr₃₀ oxide", "nominal_atomic_percent": {"O": 56.52, "Zn": 30.43, "Zr": 13.04}, "how_its_cells_were_made": "The learned potential PET-MAD-S 1.6 cooled 6 melts of about 100 atoms (starting temperature 3200 to 4000 K) at 70 to 88 K/ps, with its pressure corrected to DFT's, to 45% of their starting temperature, and then to 300 K in a few ps. VASP, in r²SCAN+rVV10 without spin, then relaxed each glass's atoms and volume at 0 K. Springs kept the hot anions from pairing. So fast a quench leaves more disorder than a real glass has, and the composition may really crystallise or unmix.", "cell": "Number 1 of 6. One cell's values scatter about the glass's.", "atoms_in_the_cell": {"O": 56, "Zn": 30, "Zr": 13}, "structure": {"method": "A learned potential's quench, last relaxed in r²SCAN+rVV10 by our DFT code.", "cubic_cell_side_angstrom": 10.618, "positions_angstrom": {"O": [[4.96, 5.94, 3.63], [10.0, 6.69, 7.63], [3.85, 8.92, 3.52], [8.32, 7.95, 9.78], [2.71, 3.08, 6.69], [5.76, 8.58, 0.07], [0.27, 9.3, 0.28], [5.06, 4.51, 6.06], [6.88, 7.99, 2.78], [7.73, 5.12, 3.03], [5.04, 0.55, 2.35], [0.64, 0.25, 3.17], [5.48, 7.12, 8.33], [6.68, 5.92, 0.42], [1.49, 8.55, 2.45], [2.33, 5.96, 4.28], [4.23, 7.56, 5.93], [2.33, 5.96, 7.49], [7.34, 2.4, 1.86], [10.34, 3.7, 7.4], [4.76, 3.94, 1.42], [1.79, 3.93, 9.48], [5.09, 1.59, 7.14], [8.07, 4.25, 5.5], [7.34, 2.64, 9.81], [3.37, 3.47, 3.89], [6.26, 9.93, 4.79], [9.44, 9.49, 6.49], [0.82, 6.69, 10.15], [0.17, 3.26, 4.27], [0.6, 1.17, 6.12], [6.85, 10.11, 7.79], [9.44, 0.62, 9.46], [10.43, 2.35, 0.91], [1.26, 4.87, 2.12], [3.14, 0.95, 4.69], [9.62, 4.78, 10.01], [9.25, 8.93, 3.95], [3.42, 6.61, 1.13], [6.0, 2.46, 4.22], [1.66, 8.63, 5.77], [8.61, 1.22, 4.46], [4.77, 4.66, 9.23], [3.38, 7.87, 9.53], [7.66, 5.14, 8.03], [7.27, 7.19, 5.34], [1.89, 1.26, 9.11], [3.05, 9.9, 0.78], [8.21, 1.93, 7.25], [5.03, 1.21, 9.92], [3.63, 9.99, 7.31], [9.55, 7.26, 1.82], [1.19, 8.85, 8.41], [8.43, 10.61, 1.74], [2.42, 1.81, 1.81], [10.01, 6.4, 4.88]], "Zn": [[7.85, 9.1, 5.54], [0.6, 2.28, 2.63], [8.8, 0.1, 7.76], [10.53, 5.61, 0.97], [6.43, 4.57, 4.43], [2.26, 7.87, 4.12], [8.11, 5.99, 9.69], [3.24, 4.24, 8.2], [1.79, 2.49, 4.97], [5.37, 10.3, 6.46], [10.14, 10.57, 4.9], [10.14, 8.07, 9.21], [10.57, 7.88, 6.2], [0.55, 5.17, 3.98], [5.37, 3.11, 10.29], [6.68, 8.57, 8.85], [6.78, 4.32, 1.62], [3.54, 5.7, 5.74], [8.54, 5.93, 6.46], [1.1, 2.34, 7.71], [6.56, 1.39, 8.44], [0.64, 10.48, 9.38], [1.69, 2.46, 0.11], [4.97, 10.28, 0.53], [7.41, 7.92, 0.95], [2.14, 10.5, 6.05], [3.7, 0.82, 8.61], [8.56, 3.49, 8.52], [4.26, 2.34, 2.4], [5.85, 5.37, 7.59]], "Zr": [[5.41, 7.87, 4.22], [10.12, 9.33, 2.17], [4.9, 6.61, 10.25], [2.75, 10.46, 2.7], [2.94, 8.02, 7.56], [4.45, 2.57, 5.54], [8.49, 6.86, 3.56], [6.97, 0.92, 3.23], [0.53, 5.27, 8.62], [8.69, 1.6, 0.45], [2.05, 8.12, 0.4], [9.21, 2.74, 5.69], [3.31, 5.13, 2.59]]}}, "density": {"method": "The volume that VASP's r²SCAN+rVV10 gave after the learned potential's quench.", "known_error": "It was 4% from the measured density (root mean square) in 45 oxide glasses and dense films.", "g_per_cm3": 5.61}, "thermal_conductivity": {"method": "Calculated by the harmonic theory of Allen and Feldman, in r²SCAN+rVV10 without spin, by our plane-wave PAW DFT code. That relaxed the cell's atoms again at its volume, to 0.003 eV/Å, and found its force constants by perturbation theory, at 500 eV and Γ. They were interpolated to 4×4×4 wavevectors, with the long-ranged forces of the Born charges. A mode's diffusivity sums its couplings to the others by the heat flux, and we gave that sum's delta function a Gaussian's standard deviation of 0.98 meV, which is four spacings of the lower half of the modes. The modes have Bose–Einstein statistics, and the structure is frozen at every temperature. Anharmonicity, the long free paths of sound waves, any electrons' heat and a film's interfaces are left out.", "known_error": "It usually reads low, and it failed its check on films. For about 55 bulk oxide glasses at room temperature, it gave a median 0.8 of the measured value, and 0.65 to 1.1 for eight in ten. About a quarter of those were measured as diffusivities, which we multiplied by our own heat capacities. For 19 oxide and nitride films the median was 0.8 too, but that range was 0.5 to 1.6, and it predicted the changes between one laboratory's films no better than assuming none. In–Zn and In–Ga–Zn oxides read 0.45 to 0.75, and no oxide of Hf or Zr could be checked. Other temperatures are nearly unchecked, and the cold values can be much lower still, as Si₃N₄'s was at 100 K.", "at_300_k_w_per_m_k": 0.913, "along_x_y_and_z_at_300_k_w_per_m_k": [0.918, 0.869, 0.95], "by_temperature_w_per_m_k": {"100 K": 0.498, "150 K": 0.67, "200 K": 0.785, "250 K": 0.861, "300 K": 0.913, "400 K": 0.974, "500 K": 1.01, "600 K": 1.03}}, "dielectric_response": {"method": "Perturbation theory in r²SCAN+rVV10 by our DFT code, on a shifted 2×2×2 mesh, with the ions' part from the harmonic modes at Γ. One soft mode can dominate that part in a cell.", "known_error": "These weren't themselves checked against measurements. In 356 oxide cells both constants were a median 2% above those of a method in VASP, whose static constant erred by about 25% against measured oxides. That one was 1.6 to 1.8 times too high for five of nine films with much La or Zr, and only 0.4 to 0.6 of the four highest measured constants, those of Nb₂O₅, SrTa₂O₆, LaLuO₃ and a bismuth borate.", "electronic_dielectric_constant": 4.35, "static_dielectric_constant": 20.8, "mean_born_charges_e": {"O": -2.37, "Zn": 2.16, "Zr": 5.22}}, "run_times": ["r²SCAN+rVV10 relaxation, perturbation theory with a field and Allen–Feldman sums in our DFT code (99 atoms): 584 s on 16 vCPUs (AMD EPYC)."]}